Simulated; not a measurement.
{"material": "amorphous Zr₀.₆Al₀.₄O₁.₈ on monolayer WS₂", "family": "amorphous insulators on monolayer channels", "design": {"channel": "WS2", "host": "Zr", "guest": "Al", "share": 0.4, "nitrogen": 0}, "what": "one cell of amorphous Zr₀.₆Al₀.₄O₁.₈", "formula": "Al16Zr24O72", "method": "Quenched from the melt with the learned potential PET-MAD, which also gave the vibrations, and relaxed with its cell in r²SCAN (our DFT code). The gap with vibrations is from one snapshot, so its difference from the gap at rest is noisy. A gap is at Γ. It passes over one filled level for every 20 anions, and up to as many empty ones that are spread over fewer than ten atoms. The optical permittivity is from r²SCAN in VASP.", "check_against_measurements": {"summary": "This method failed its check, against 20 barriers for holes by photoemission on MoS₂ and WS₂ of one or more layers. A change of insulator was 1.31 eV off (root mean square), where 0.5 was allowed and predicting no change gives 1.28. The values were 1.0 eV off, and the worst, one each of TiO₂ and ZnO, 2.5 eV. Three changes of channel on silica were 0.95 eV off, against 0.57. Six conduction edges by internal photoemission were from 0.4 eV too low to 1.4 eV too high. These figures are from before hydrogen was tethered to the anions in the melt. The channel's gap, which the barrier for electrons subtracts, is unchecked, as are the density, the permittivity and the bonds.", "properties": {}}, "caveats": ["By our own rule, a cell is partly crystallised if its cations' strongest Bragg peak is over half a perfect crystal's. Glassy ones have 0.15 to 0.4 of it, and some lie between.", "The hybrid's gaps of these glasses can miss those of real films by about 2 eV either way. Silica's is 9.9 eV against a measured 8.9 (Afanas'ev and Stesmans, 2000)."], "quench_ps": 13.8, "partly_crystallised": false, "density_g_cm3": 4.543, "optical_permittivity_zz": 3.843, "gap_ev": {"r2scan": 4.315, "hse06": 5.435, "dielectric_dependent_pbe0": 6.303, "dielectric_dependent_pbe0_with_vibrations": 5.794}, "cations": {"Al": {"anions_around": 4.562, "median_bond_angstrom": 1.798}, "Zr": {"anions_around": 6.583, "median_bond_angstrom": 2.14}}, "largest_force_left_ev_angstrom": 0.028, "structure_from_learned_potential": {"lattice_angstrom": [[11.147, 0.0, 0.0], [0.0, 11.147, 0.0], [0.0, 0.0, 11.147]], "sites_fractional": [["O", 0.9752, 0.3841, 0.316], ["Al", 0.7271, 0.5913, 0.3719], ["Al", 0.6693, 0.2689, 0.1169], ["Al", 0.5277, 0.7682, 0.3746], ["Zr", 0.6841, 0.2265, 0.7887], ["O", 0.19, 0.6631, 0.645], ["O", 0.3541, 0.3396, 0.1313], ["O", 0.4207, 0.0454, 0.5561], ["Zr", 0.7719, 0.1018, 0.4705], ["O", 0.218, 0.2775, 0.3469], ["O", 0.9236, 0.5222, 0.6344], ["Zr", 0.7285, 0.8331, 0.0411], ["Al", 0.0919, 0.6647, 0.5], ["O", 0.1617, 0.0791, 0.5683], ["O", 0.6014, 0.5067, 0.3241], ["O", 0.5069, 0.2229, 0.7477], ["O", 0.5991, 0.3879, 0.5924], ["O", 0.4105, 0.0893, 0.2751], ["O", 0.7434, 0.3192, 0.248], ["Al", 0.8548, 0.4301, 0.225], ["Zr", 0.0865, 0.9771, 0.4539], ["Zr", 0.0184, 0.4976, 0.9686], ["Al", 0.9652, 0.2731, 0.7667], ["Al", 0.3954, 0.0043, 0.411], ["O", 0.9332, 0.6944, 0.4469], ["O", 0.2978, 0.3107, 0.6104], ["Zr", 0.4429, 0.3889, 0.7049], ["O", 0.5823, 0.9137, 0.1288], ["O", 0.9051, 0.1461, 0.8336], ["Al", 0.3442, 0.5578, 0.9097], ["O", 0.0496, 0.3656, 0.8595], ["Zr", 0.2356, 0.9605, 0.1802], ["O", 0.3461, 0.3943, 0.872], ["O", 0.7704, 0.4814, 0.4768], ["O", 0.3648, 0.934, 0.0461], ["O", 0.8616, 0.448, 0.0688], ["Zr", 0.8113, 0.8012, 0.5555], ["O", 0.146, 0.6927, 0.3528], ["Zr", 0.5328, 0.0145, 0.6829], ["O", 0.103, 0.359, 0.0871], ["Zr", 0.2507, 0.2947, 0.9825], ["O", 0.82, 0.2659, 0.4728], ["Zr", 0.745, 0.488, 0.6723], ["Zr", 0.51, 0.0363, 0.9856], ["O", 0.1893, 0.1678, 0.8115], ["O", 0.8242, 0.3272, 0.7141], ["O", 0.673, 0.7274, 0.4291], ["O", 0.6878, 0.8956, 0.6546], ["Zr", 0.7028, 0.501, 0.9798], ["Zr", 0.9805, 0.7151, 0.2594], ["O", 0.1183, 0.4959, 0.4856], ["O", 0.5278, 0.9241, 0.3672], ["O", 0.1001, 0.8283, 0.5496], ["O", 0.9928, 0.1103, 0.3402], ["O", 0.3594, 0.1498, 0.9785], ["Zr", 0.1567, 0.7467, 0.9821], ["O", 0.3144, 0.5325, 0.3048], ["O", 0.6593, 0.658, 0.0505], ["O", 0.4327, 0.572, 0.0429], ["O", 0.4482, 0.3352, 0.3432], ["O", 0.4753, 0.697, 0.2406], ["O", 0.8172, 0.9963, 0.037], ["O", 0.4269, 0.5712, 0.7704], ["O", 0.1938, 0.5506, 0.9622], ["O", 0.6121, 0.1593, 0.3929], ["O", 0.0367, 0.6551, 0.101], ["O", 0.0514, 0.8976, 0.2613], ["Al", 0.877, 0.6893, 0.8059], ["Zr", 0.9036, 0.0006, 0.207], ["Zr", 0.4528, 0.7593, 0.0596], ["O", 0.3869, 0.7354, 0.4468], ["O", 0.6855, 0.1233, 0.6298], ["O", 0.8457, 0.8182, 0.1845], ["O", 0.2092, 0.1428, 0.1625], ["O", 0.9505, 0.1596, 0.1124], ["O", 0.7448, 0.2473, 0.9783], ["Al", 0.3451, 0.2338, 0.2523], ["Zr", 0.3739, 0.6791, 0.6311], ["Zr", 0.2476, 0.0116, 0.8827], ["Zr", 0.9555, 0.3996, 0.5126], ["O", 0.7182, 0.6685, 0.695], ["O", 0.8362, 0.583, 0.2612], ["O", 0.5641, 0.8352, 0.921], ["O", 0.253, 0.9484, 0.3674], ["O", 0.0303, 0.6838, 0.8612], ["O", 0.3979, 0.5122, 0.5548], ["O", 0.5855, 0.1396, 0.1299], ["O", 0.7501, 0.0234, 0.2938], ["O", 0.594, 0.4027, 0.0882], ["O", 0.8871, 0.9531, 0.4945], ["Al", 0.1858, 0.2062, 0.6538], ["Al", 0.5864, 0.0421, 0.2632], ["Al", 0.6365, 0.7917, 0.773], ["Zr", 0.6322, 0.3408, 0.4149], ["O", 0.3272, 0.7274, 0.9232], ["O", 0.167, 0.8695, 0.807], ["O", 0.4919, 0.8028, 0.6879], ["O", 0.778, 0.7921, 0.8729], ["O", 0.9323, 0.7758, 0.686], ["O", 0.0432, 0.2783, 0.6269], ["Al", 0.8629, 0.1368, 0.9807], ["Al", 0.2996, 0.6917, 0.3069], ["O", 0.6343, 0.0616, 0.8578], ["O", 0.4088, 0.994, 0.8165], ["Al", 0.0919, 0.7788, 0.7065], ["Zr", 0.4618, 0.4846, 0.2025], ["Zr", 0.0688, 0.2484, 0.2301], ["Zr", 0.2806, 0.4192, 0.4487], ["O", 0.6324, 0.4245, 0.8217], ["O", 0.2716, 0.7673, 0.1631], ["O", 0.1343, 0.9308, 0.0288], ["O", 0.8436, 0.5441, 0.8624]]}, "structure_after_r2scan": {"lattice_angstrom": [[10.935, -0.038, -0.158], [-0.038, 11.422, -0.122], [-0.158, -0.122, 11.045]], "sites_fractional": [["O", 0.9743, 0.3831, 0.3175], ["Al", 0.7245, 0.5894, 0.3739], ["Al", 0.6712, 0.2687, 0.1094], ["Al", 0.5287, 0.7752, 0.3763], ["Zr", 0.677, 0.2239, 0.7844], ["O", 0.1909, 0.6641, 0.6408], ["O", 0.3524, 0.3337, 0.1292], ["O", 0.4268, 0.0478, 0.56], ["Zr", 0.7751, 0.1074, 0.4704], ["O", 0.2195, 0.279, 0.3484], ["O", 0.9272, 0.5197, 0.6434], ["Zr", 0.7286, 0.8355, 0.0387], ["Al", 0.0956, 0.6664, 0.4946], ["O", 0.1646, 0.0832, 0.5698], ["O", 0.5975, 0.504, 0.3217], ["O", 0.5001, 0.2372, 0.7648], ["O", 0.6024, 0.3754, 0.5958], ["O", 0.4128, 0.0876, 0.2736], ["O", 0.7419, 0.3197, 0.2471], ["Al", 0.8522, 0.4311, 0.2261], ["Zr", 0.0902, 0.9755, 0.4558], ["Zr", 0.0164, 0.4972, 0.9744], ["Al", 0.9719, 0.2714, 0.7714], ["Al", 0.4024, 0.0091, 0.4123], ["O", 0.934, 0.6926, 0.4458], ["O", 0.2992, 0.3179, 0.607], ["Zr", 0.4453, 0.3963, 0.7098], ["O", 0.5801, 0.9213, 0.1258], ["O", 0.9246, 0.1424, 0.836], ["Al", 0.3381, 0.5583, 0.912], ["O", 0.0619, 0.366, 0.8646], ["Zr", 0.2344, 0.9604, 0.1803], ["O", 0.3386, 0.3994, 0.8733], ["O", 0.7704, 0.4809, 0.4772], ["O", 0.3588, 0.9325, 0.0384], ["O", 0.8573, 0.445, 0.0693], ["Zr", 0.8159, 0.8065, 0.5498], ["O", 0.1472, 0.6928, 0.3473], ["Zr", 0.5364, 0.9953, 0.6859], ["O", 0.1019, 0.3558, 0.091], ["Zr", 0.2396, 0.2956, 0.9714], ["O", 0.8228, 0.2693, 0.4807], ["Zr", 0.7465, 0.481, 0.6768], ["Zr", 0.5034, 0.0384, 0.9839], ["O", 0.1894, 0.1744, 0.8082], ["O", 0.8248, 0.326, 0.7303], ["O", 0.6741, 0.7257, 0.4295], ["O", 0.6958, 0.8865, 0.6613], ["Zr", 0.6969, 0.5117, 0.9819], ["Zr", 0.975, 0.7176, 0.2566], ["O", 0.122, 0.5003, 0.4822], ["O", 0.5347, 0.9279, 0.3703], ["O", 0.1017, 0.8301, 0.5513], ["O", 0.9941, 0.1095, 0.3443], ["O", 0.3484, 0.1467, 0.9814], ["Zr", 0.1537, 0.7499, 0.9813], ["O", 0.3166, 0.5345, 0.3001], ["O", 0.6557, 0.666, 0.0556], ["O", 0.4373, 0.5728, 0.0423], ["O", 0.4475, 0.3331, 0.3419], ["O", 0.4732, 0.7076, 0.2402], ["O", 0.8217, 0.9914, 0.0309], ["O", 0.4209, 0.5731, 0.7737], ["O", 0.192, 0.5543, 0.9776], ["O", 0.6134, 0.1621, 0.3912], ["O", 0.0226, 0.6612, 0.094], ["O", 0.0521, 0.8972, 0.2648], ["Al", 0.8779, 0.6795, 0.7993], ["Zr", 0.9062, 0.0017, 0.2072], ["Zr", 0.4534, 0.7609, 0.0581], ["O", 0.3886, 0.736, 0.4474], ["O", 0.684, 0.1146, 0.6304], ["O", 0.8384, 0.8235, 0.1925], ["O", 0.2059, 0.1382, 0.1707], ["O", 0.947, 0.1573, 0.1144], ["O", 0.7451, 0.2358, 0.9725], ["Al", 0.3425, 0.2287, 0.2491], ["Zr", 0.3762, 0.6759, 0.6296], ["Zr", 0.2392, 0.0156, 0.8805], ["Zr", 0.9608, 0.4044, 0.5144], ["O", 0.7173, 0.6576, 0.6985], ["O", 0.8328, 0.5812, 0.261], ["O", 0.5661, 0.8333, 0.9166], ["O", 0.2578, 0.9498, 0.3696], ["O", 0.0366, 0.6779, 0.8515], ["O", 0.4074, 0.5143, 0.5531], ["O", 0.5834, 0.1436, 0.1267], ["O", 0.7518, 0.0298, 0.291], ["O", 0.597, 0.401, 0.0803], ["O", 0.8863, 0.9552, 0.492], ["Al", 0.1902, 0.2125, 0.65], ["Al", 0.5869, 0.0448, 0.2585], ["Al", 0.6428, 0.7826, 0.7739], ["Zr", 0.6326, 0.3403, 0.4132], ["O", 0.3245, 0.7228, 0.922], ["O", 0.164, 0.8668, 0.8125], ["O", 0.4947, 0.8008, 0.6865], ["O", 0.7851, 0.7819, 0.8762], ["O", 0.9309, 0.7717, 0.6847], ["O", 0.0448, 0.2832, 0.6283], ["Al", 0.8648, 0.1293, 0.9758], ["Al", 0.3033, 0.6914, 0.3012], ["O", 0.6269, 0.0603, 0.8524], ["O", 0.3999, 0.9939, 0.8118], ["Al", 0.0926, 0.7753, 0.7068], ["Zr", 0.4576, 0.4758, 0.1945], ["Zr", 0.0657, 0.2477, 0.2321], ["Zr", 0.2858, 0.4222, 0.4433], ["O", 0.6272, 0.4366, 0.8219], ["O", 0.2686, 0.7701, 0.1596], ["O", 0.1236, 0.9319, 0.0315], ["O", 0.846, 0.5431, 0.869]]}, "run_times": ["r²SCAN and HSE06 on the channel in our DFT code, 2 runs (3 to 12 atoms): 22 to 28 s each on 16 vCPUs (AMD EPYC, Intel Xeon).", "melt, quench and vibrations of the glass with PET-MAD, 6 runs (112 atoms): 2,454 to 3,212 s each on 4 vCPUs (AMD EPYC).", "r²SCAN relaxation of the glass in our DFT code, 6 runs (112 atoms): 98 to 473 s each on 16 vCPUs (AMD EPYC, Intel Xeon).", "levels of the glass in our DFT code, once with HSE06 and twice with dielectric-dependent PBE0, 6 runs (112 atoms): 279 to 484 s each on 16 vCPUs (AMD EPYC, Intel Xeon).", "melt and quench of the film with PET-MAD, 16 runs (124 atoms): 737 to 2,290 s each on 4 vCPUs (AMD EPYC, Intel Xeon).", "relaxation of the sheet on the film with PET-MAD and D3, 16 runs (160 atoms): 264 to 735 s each on 4 vCPUs (AMD EPYC, Intel Xeon).", "r²SCAN+rVV10 relaxation of the stack in our DFT code, 16 runs (160 atoms): 63 to 152 s each on 16 vCPUs (AMD EPYC, Intel Xeon)."]}